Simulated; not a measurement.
{"formula": "ScAuP2", "space_group": "P4/nmm", "property": "electric field gradients and quadrupole couplings", "method": {"name": "r²SCAN", "program": "dft", "known_error": "These runs use's own PAW data, which differ from the ground state's."}, "notes": ["The gradients are for atoms at rest. Vzz is the tensor's principal value of largest size. A coupling is the size of eQVzz/h, for the isotope's tabulated quadrupole moment Q (Stone, IAEA, INDC(NDS)-0833, 2021). A site's number counts its element's sites in the structure's order.", "Spin–orbit coupling is left out, which can move the gradients at and beside Au. In our tests it moved some heavy elements' by next to nothing, and Bi's in Bi₂Se₃ by over half."], "caution": "Some of these results are doubtful; see the notes after them.", "values": {"sites": {"Sc": {"Vzz_1e21_V_per_m2": 1.77, "asymmetry": 0.0, "isotope": "45Sc", "quadrupole_coupling_size_MHz": 9.43, "highest_NQR_line_MHz": 2.02}, "Au": {"Vzz_1e21_V_per_m2": 13.5, "asymmetry": 0.0, "Vzz_axis": "along c", "isotope": "197Au", "quadrupole_coupling_size_MHz": 179, "highest_NQR_line_MHz": 89.4}, "P1": {"Vzz_1e21_V_per_m2": -11.9, "asymmetry": 0.0}, "P2": {"Vzz_1e21_V_per_m2": 9.83, "asymmetry": 0.0}}}, "structure": {"origin_choice": 2, "cell": {"a": 3.734, "c": 9.827}, "sites": [["Sc", "2c", 0.25, 0.25, 0.2843], ["Au", "2a", 0.75, 0.25, 0], ["P", "2b", 0.75, 0.25, 0.5], ["P", "2c", 0.25, 0.25, 0.7972]], "relaxed_in": "r²SCAN", "starting_structure": "a guess, made by putting other elements into a known structure and scaling its cell"}, "ground_state": {"method": "r²SCAN", "program": "dft", "energy_above_hull_meV_per_atom": 311, "magnetic_order": "none"}, "notes_on_the_results": {"notes": ["By Löwdin's projections in the DFT code, Au's d orbitals hold 9.68 electrons, and dxy + dx²−y² − (dxz + dyz)/2 − dz² is +0.01, with z along the axis of Vzz. These counts move charge from anions to cations, so they compare only between sites with like neighbours, and to about 0.03 electron. A positive imbalance makes Vzz more positive, but uneven p orbitals, which aren't counted, often outweigh it.", "The gradient at Au is less sure than the known error says. Those of linear gold(I) were 11 to 38% too small, and those of square-planar gold(III) up to 1.9 mm/s off, most of all where the measured one is near zero.", "At Sc, P1 and P2, a coarser mesh of k-points may change the gradient by up to a quarter, or by 0.04 × 10²¹ V/m² where it is small.", "The remaining notes are on the crystal's structure and ground state.", "The crystal's relaxation began in space group Cmme with 8 atoms in the primitive cell, and ended within 0.03 Å of the higher symmetry of space group P4/nmm."]}, "run_times": {"this_property": ["r²SCAN single point with electric field gradients (8 atoms, 2,890 k-points): 36 s on 4 vCPUs (Intel Xeon).", "r²SCAN single point with electric field gradients on a coarser k-mesh as a check (8 atoms, 1,352 k-points): 19 s on 4 vCPUs (Intel Xeon).", "r²SCAN single point (8 atoms, 845 k-points): 15 s on 4 vCPUs (AMD EPYC).", "Together these used 4.7 vCPU-minutes."]}}